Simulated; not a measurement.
{"formula": "PbBi2S4", "space_group": "Pnma", "property": "the elastic constants, and the bulk, shear and Young's moduli", "method": {"name": "small strains, starting from the crystal as relaxed in BEEF-vdW", "program": "VASP 6.6.1", "run_in": "BEEF-vdW", "as_run": ["VASP strained the relaxed crystal, in BEEF-vdW."], "by_quantity": ["bulk modulus: BEEF-vdW, Hill's mean"], "in_general": "The cell is strained slightly along each independent direction, its atoms are relaxed, and the elastic constants are read from the stresses, in the ground state's own method and magnetic order. The moduli are Hill's means for a dense polycrystal at 0 K. They say how a perfect crystal gives at first, and nothing of when it yields or breaks. Our DFT code, VASP or ABINIT gives the forces and stresses, and our own scripts fit the constants to them. Outside our DFT code they also relax the atoms, and they correct VASP's stress for its cutoff."}, "notes": ["VASP strained the relaxed crystal, in BEEF-vdW."], "caution": "Some of these results are doubtful; see the notes after them.", "values": {"bulk_modulus_in_GPa": 30, "shear_modulus_in_GPa": 15, "Young's_modulus_in_GPa": 39}, "structure": {"cell": {"a": 12.462, "b": 4.096, "c": 14.992}, "sites": [["Pb", "4c", 0.2202, 0.25, 0.168], ["Bi", "4c", 0.0786, 0.25, 0.8992], ["Bi", "4c", 0.0641, 0.25, 0.3913], ["S", "4c", -0.0045, 0.25, 0.2121], ["S", "4c", 0.0815, 0.25, 0.5833], ["S", "4c", 0.2846, 0.25, 0.8132], ["S", "4c", 0.3675, 0.25, 0.5278]], "relaxed_in": "BEEF-vdW", "starting_structure": "a measured one from the Crystallography Open Database"}, "notes_on_the_results": {"notes": ["Elastic constants in GPa (atoms relaxed under strains of about 1%, x along a and y in the plane of a and b): C₁₁ = 40.3, C₁₂ = 15.5, C₁₃ = 5.5, C₂₂ = 83.5, C₂₃ = 28.5, C₃₃ = 71.3, C₄₄ = 25.0, C₅₅ = 10.1, C₆₆ = 6.2.", "A polycrystal, by Hill's mean: bulk modulus 30.0 GPa, shear modulus 15.4 GPa, Young's modulus 39.4 GPa, Poisson's ratio 0.28. The crystal is so anisotropic that the mean is only a rough guide, since Reuss's and Voigt's bounds put the shear modulus between 12.8 and 18.0 GPa."]}, "run_times": {"this_calculation": ["The learned potential PET-OMat, finite-difference Hessian to precondition DFT's relaxation, 7 runs (28 atoms): 10 to 12 s each on 4 vCPUs (Intel Xeon), summing to 76 s.", "VASP, BEEF-vdW relaxation in a fixed cell for the elastic constants, 7 runs (28 atoms, 24 k-points): from 8.7 min (2 steps) to 23 min (5 steps) on 32 vCPUs (AMD EPYC), summing to 2.0 h.", "Together these used 65 vCPU-hours."]}}